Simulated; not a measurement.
{"material": "amorphous BeHfO₃ on 4H-SiC", "family": "amorphous insulators on GaN and silicon carbide", "design": {"channel": "4H-SiC", "host": "Hf", "guest": "Be", "share": 0.5, "nitrogen": 0}, "what": "one periodic stack of amorphous BeHfO₃ and 4H-SiC(0001), with two interfaces", "formula": "Be22Hf22C120H24O78Si120", "method": "Quenched from the melt with the learned potential PET-MAD, and partly relaxed in r²SCAN with the channel's inner planes held. The barriers use this stack's line-up, HSE06 edges for the channel, and dielectric-dependent PBE0 edges for the vibrating glass. The channel is two mirrored halves, whose backs are capped with hydrogen and face each other across a gap.", "check_against_measurements": {"summary": "Barriers for holes were compared with 18 photoemission values from three groups, mostly of simple oxides on GaN. A change of insulator within one group's values was 0.63 eV off, against 1.03 eV for predicting no change, but among the metal oxides alone it was hardly better than predicting no change. Barriers for electrons failed the same check (1.6 eV off, no better than no change), and oxynitrides, the interface's own dipole and the other properties are unchecked.", "properties": {"barrier for holes": {"bar": "missed, with an error in a change of 0.63 eV, where 0.5 was allowed and predicting no change gives 1.03", "least_change_taken_as_resolved": "0.65 eV"}}, "failed": {"barrier for electrons": "an error in a change of 1.63 eV, against a bar of 0.50 and 1.60 for predicting no change"}}, "known_limit": "Against 12 measured cases on GaN and SiC, ten of this method's conduction edges were within about 0.8 eV, as often high as low. MgO's was about 3 eV too low, and that of an oxide of Al and Ti 1.5 eV too high. So a change in the barrier for electrons between insulators was no better than predicting none.", "caveats": ["By our own rule, a cell is partly crystallised if its cations' strongest Bragg peak is over half a perfect crystal's. Glassy ones have 0.15 to 0.4 of it, and some lie between.", "The hybrid's gaps of these glasses can miss those of real films by about 2 eV either way. Silica's is 9.9 eV against a measured 8.9 (Afanas'ev and Stesmans, 2000), and MgO's barriers on GaN are 2.3 eV for holes and 0.1 for electrons, against a measured 1.2 and 2.8 (Supardan and colleagues, 2019)."], "against_photoemission": "This very pair wasn't compared. In the check's Al₂Hf₂O₇ on 4H-SiC, the insulator's conduction edge over the channel's valence edge is 0.24 eV below one group's measured value, and the barrier for holes is 1.01 eV above one group's measured value. In the check's HfO₂ on 4H-SiC, the insulator's conduction edge over the channel's valence edge is 0.23 eV above one group's measured value, and the barrier for holes is 0.57 eV above one group's measured value. This design may miss by another amount.", "quench_ps": 14.4, "partly_crystallised": false, "strongest_bragg_peak_of_the_cations": 0.174, "barriers_ev": {"electrons": 1.233, "holes": 2.175}, "r2scan_gap_at_one_k_point_ev": 1.312, "largest_force_left_ev_angstrom": 0.044, "structure_from_learned_potential": {"lattice_angstrom": [[9.228, 5.328, 0.0], [-9.228, 5.328, 0.0], [0.0, 0.0, 43.884]], "sites_fractional": [["Si", 0.9993, 0.4989, 0.627], ["Si", 0.1698, 0.8392, 0.6258], ["Si", 0.9991, 0.9989, 0.6209], ["Si", 0.1707, 0.3359, 0.6258], ["Si", 0.3336, 0.6726, 0.6245], ["Si", 0.3323, 0.1698, 0.6243], ["Si", 0.5026, 0.5079, 0.6262], ["Si", 0.6666, 0.8361, 0.624], ["Si", 0.5008, 0.0025, 0.623], ["Si", 0.6675, 0.3352, 0.626], ["Si", 0.832, 0.6688, 0.6254], ["Si", 0.8319, 0.1623, 0.6254], ["C", 0.165, 0.6689, 0.6117], ["C", 0.3344, 0.0037, 0.6098], ["C", 0.1669, 0.1697, 0.6094], ["C", 0.3347, 0.5045, 0.6111], ["C", 0.5002, 0.835, 0.6095], ["C", 0.5006, 0.3382, 0.6117], ["C", 0.6668, 0.6694, 0.6102], ["C", 0.8325, 0.9998, 0.6086], ["C", 0.6687, 0.1691, 0.6106], ["C", 0.8344, 0.5017, 0.6115], ["C", 0.0017, 0.8318, 0.61], ["C", 0.0008, 0.3328, 0.6121], ["Si", 0.1658, 0.667, 0.5679], ["Si", 0.3332, 0.0006, 0.567], ["Si", 0.1669, 0.1678, 0.5668], ["Si", 0.3337, 0.5008, 0.5676], ["Si", 0.5, 0.8332, 0.5668], ["Si", 0.5002, 0.3345, 0.5679], ["Si", 0.6665, 0.6669, 0.5673], ["Si", 0.8328, 0.0, 0.5665], ["Si", 0.6673, 0.1674, 0.5674], ["Si", 0.8338, 0.5003, 0.568], ["Si", 0.0004, 0.8322, 0.5671], ["Si", 0.0001, 0.3331, 0.5681], ["C", 0.1667, 0.5, 0.5529], ["C", 0.3333, 0.8333, 0.5529], ["C", 0.1667, 1.0, 0.5529], ["C", 0.3333, 0.3333, 0.5529], ["C", 0.5, 0.6667, 0.5529], ["C", 0.5, 0.1667, 0.5529], ["C", 0.6667, 0.5, 0.5529], ["C", 0.8333, 0.8333, 0.5529], ["C", 0.6667, 1.0, 0.5529], ["C", 0.8333, 0.3333, 0.5529], ["C", 0.0, 0.6667, 0.5529], ["C", 0.0, 0.1667, 0.5529], ["Si", 0.1667, 0.5, 0.5097], ["Si", 0.3333, 0.8333, 0.5097], ["Si", 0.1667, 1.0, 0.5097], ["Si", 0.3333, 0.3333, 0.5097], ["Si", 0.5, 0.6667, 0.5097], ["Si", 0.5, 0.1667, 0.5097], ["Si", 0.6667, 0.5, 0.5097], ["Si", 0.8333, 0.8333, 0.5097], ["Si", 0.6667, 1.0, 0.5097], ["Si", 0.8333, 0.3333, 0.5097], ["Si", 0.0, 0.6667, 0.5097], ["Si", 0.0, 0.1667, 0.5097], ["C", 0.1667, 0.6667, 0.4953], ["C", 0.3333, 0.0, 0.4953], ["C", 0.1667, 0.1667, 0.4953], ["C", 0.3333, 0.5, 0.4953], ["C", 0.5, 0.8333, 0.4953], ["C", 0.5, 0.3333, 0.4953], ["C", 0.6667, 0.6667, 0.4953], ["C", 0.8333, 0.0, 0.4953], ["C", 0.6667, 0.1667, 0.4953], ["C", 0.8333, 0.5, 0.4953], ["C", 0.0, 0.8333, 0.4953], ["C", 0.0, 0.3333, 0.4953], ["Si", 0.1667, 0.6667, 0.4523], ["Si", 0.3333, 0.0, 0.4523], ["Si", 0.1667, 0.1667, 0.4523], ["Si", 0.3333, 0.5, 0.4523], ["Si", 0.5, 0.8333, 0.4523], ["Si", 0.5, 0.3333, 0.4523], ["Si", 0.6667, 0.6667, 0.4523], ["Si", 0.8333, 0.0, 0.4523], ["Si", 0.6667, 0.1667, 0.4523], ["Si", 0.8333, 0.5, 0.4523], ["Si", 0.0, 0.8333, 0.4523], ["Si", 0.0, 0.3333, 0.4523], ["C", 1.0, 0.5, 0.4381], ["C", 0.1667, 0.8333, 0.4381], ["C", 0.0, 0.0, 0.4381], ["C", 0.1667, 0.3333, 0.4381], ["C", 0.3333, 0.6667, 0.4381], ["C", 0.3333, 0.1667, 0.4381], ["C", 0.5, 0.5, 0.4381], ["C", 0.6667, 0.8333, 0.4381], ["C", 0.5, 1.0, 0.4381], ["C", 0.6667, 0.3333, 0.4381], ["C", 0.8333, 0.6667, 0.4381], ["C", 0.8333, 0.1667, 0.4381], ["Si", 1.0, 0.5, 0.395], ["Si", 0.1667, 0.8333, 0.395], ["Si", 0.0, 0.0, 0.395], ["Si", 0.1667, 0.3333, 0.395], ["Si", 0.3333, 0.6667, 0.395], ["Si", 0.3333, 0.1667, 0.395], ["Si", 0.5, 0.5, 0.395], ["Si", 0.6667, 0.8333, 0.395], ["Si", 0.5, 1.0, 0.395], ["Si", 0.6667, 0.3333, 0.395], ["Si", 0.8333, 0.6667, 0.395], ["Si", 0.8333, 0.1667, 0.395], ["C", 0.1667, 0.6667, 0.3806], ["C", 0.3333, 0.0, 0.3806], ["C", 0.1667, 0.1667, 0.3806], ["C", 0.3333, 0.5, 0.3806], ["C", 0.5, 0.8333, 0.3806], ["C", 0.5, 0.3333, 0.3806], ["C", 0.6667, 0.6667, 0.3806], ["C", 0.8333, 0.0, 0.3806], ["C", 0.6667, 0.1667, 0.3806], ["C", 0.8333, 0.5, 0.3806], ["C", 0.0, 0.8333, 0.3806], ["C", 0.0, 0.3333, 0.3806], ["H", 0.1667, 0.6667, 0.3562], ["H", 0.3333, 0.0, 0.3562], ["H", 0.1667, 0.1667, 0.3562], ["H", 0.3333, 0.5, 0.3562], ["H", 0.5, 0.8333, 0.3562], ["H", 0.5, 0.3333, 0.3562], ["H", 0.6667, 0.6667, 0.3562], ["H", 0.8333, 0.0, 0.3562], ["H", 0.6667, 0.1667, 0.3562], ["H", 0.8333, 0.5, 0.3562], ["H", 0.0, 0.8333, 0.3562], ["H", 0.0, 0.3333, 0.3562], ["Si", 0.9986, 0.4986, 0.9984], ["Si", 0.1693, 0.8358, 0.0025], ["Si", 0.9955, 0.9987, 0.0001], ["Si", 0.1668, 0.3339, 0.0078], ["Si", 0.3311, 0.6692, 0.9997], ["Si", 0.3387, 0.1676, 0.0002], ["Si", 0.5014, 0.4996, 0.998], ["Si", 0.6696, 0.8383, 0.9985], ["Si", 0.4966, 0.995, 0.9993], ["Si", 0.6684, 0.3278, 0.0], ["Si", 0.8324, 0.666, 0.9994], ["Si", 0.8323, 0.1623, 0.0008], ["C", 0.1635, 0.6644, 0.0144], ["C", 0.3354, 0.0014, 0.0155], ["C", 0.1676, 0.1658, 0.0132], ["C", 0.3342, 0.5017, 0.0136], ["C", 0.4995, 0.8315, 0.0139], ["C", 0.5035, 0.3346, 0.0139], ["C", 0.666, 0.6676, 0.0129], ["C", 0.8348, 0.0008, 0.0155], ["C", 0.6654, 0.1612, 0.0147], ["C", 0.833, 0.4986, 0.0135], ["C", 0.9997, 0.8344, 0.0144], ["C", 0.9989, 0.3327, 0.0146], ["Si", 0.1657, 0.6661, 0.0574], ["Si", 0.3346, 0.0006, 0.0578], ["Si", 0.1667, 0.1657, 0.0579], ["Si", 0.3344, 0.5013, 0.0578], ["Si", 0.5002, 0.8336, 0.0569], ["Si", 0.5016, 0.3339, 0.057], ["Si", 0.6667, 0.6668, 0.0565], ["Si", 0.8329, 0.9995, 0.0577], ["Si", 0.6657, 0.1649, 0.0574], ["Si", 0.8332, 0.5001, 0.0569], ["Si", 0.9992, 0.8332, 0.0574], ["Si", 0.9992, 0.3335, 0.0582], ["C", 0.1667, 0.5, 0.0716], ["C", 0.3333, 0.8333, 0.0716], ["C", 0.1667, 1.0, 0.0716], ["C", 0.3333, 0.3333, 0.0716], ["C", 0.5, 0.6667, 0.0716], ["C", 0.5, 0.1667, 0.0716], ["C", 0.6667, 0.5, 0.0716], ["C", 0.8333, 0.8333, 0.0716], ["C", 0.6667, 1.0, 0.0716], ["C", 0.8333, 0.3333, 0.0716], ["C", 0.0, 0.6667, 0.0716], ["C", 0.0, 0.1667, 0.0716], ["Si", 0.1667, 0.5, 0.1147], ["Si", 0.3333, 0.8333, 0.1147], ["Si", 0.1667, 1.0, 0.1147], ["Si", 0.3333, 0.3333, 0.1147], ["Si", 0.5, 0.6667, 0.1147], ["Si", 0.5, 0.1667, 0.1147], ["Si", 0.6667, 0.5, 0.1147], ["Si", 0.8333, 0.8333, 0.1147], ["Si", 0.6667, 1.0, 0.1147], ["Si", 0.8333, 0.3333, 0.1147], ["Si", 0.0, 0.6667, 0.1147], ["Si", 0.0, 0.1667, 0.1147], ["C", 0.1667, 0.6667, 0.1291], ["C", 0.3333, 0.0, 0.1291], ["C", 0.1667, 0.1667, 0.1291], ["C", 0.3333, 0.5, 0.1291], ["C", 0.5, 0.8333, 0.1291], ["C", 0.5, 0.3333, 0.1291], ["C", 0.6667, 0.6667, 0.1291], ["C", 0.8333, 0.0, 0.1291], ["C", 0.6667, 0.1667, 0.1291], ["C", 0.8333, 0.5, 0.1291], ["C", 0.0, 0.8333, 0.1291], ["C", 0.0, 0.3333, 0.1291], ["Si", 0.1667, 0.6667, 0.1721], ["Si", 0.3333, 0.0, 0.1721], ["Si", 0.1667, 0.1667, 0.1721], ["Si", 0.3333, 0.5, 0.1721], ["Si", 0.5, 0.8333, 0.1721], ["Si", 0.5, 0.3333, 0.1721], ["Si", 0.6667, 0.6667, 0.1721], ["Si", 0.8333, 0.0, 0.1721], ["Si", 0.6667, 0.1667, 0.1721], ["Si", 0.8333, 0.5, 0.1721], ["Si", 0.0, 0.8333, 0.1721], ["Si", 0.0, 0.3333, 0.1721], ["C", 1.0, 0.5, 0.1863], ["C", 0.1667, 0.8333, 0.1863], ["C", 0.0, 0.0, 0.1863], ["C", 0.1667, 0.3333, 0.1863], ["C", 0.3333, 0.6667, 0.1863], ["C", 0.3333, 0.1667, 0.1863], ["C", 0.5, 0.5, 0.1863], ["C", 0.6667, 0.8333, 0.1863], ["C", 0.5, 1.0, 0.1863], ["C", 0.6667, 0.3333, 0.1863], ["C", 0.8333, 0.6667, 0.1863], ["C", 0.8333, 0.1667, 0.1863], ["Si", 1.0, 0.5, 0.2295], ["Si", 0.1667, 0.8333, 0.2295], ["Si", 0.0, 0.0, 0.2295], ["Si", 0.1667, 0.3333, 0.2295], ["Si", 0.3333, 0.6667, 0.2295], ["Si", 0.3333, 0.1667, 0.2295], ["Si", 0.5, 0.5, 0.2295], ["Si", 0.6667, 0.8333, 0.2295], ["Si", 0.5, 1.0, 0.2295], ["Si", 0.6667, 0.3333, 0.2295], ["Si", 0.8333, 0.6667, 0.2295], ["Si", 0.8333, 0.1667, 0.2295], ["C", 0.1667, 0.6667, 0.2439], ["C", 0.3333, 0.0, 0.2439], ["C", 0.1667, 0.1667, 0.2439], ["C", 0.3333, 0.5, 0.2439], ["C", 0.5, 0.8333, 0.2439], ["C", 0.5, 0.3333, 0.2439], ["C", 0.6667, 0.6667, 0.2439], ["C", 0.8333, 0.0, 0.2439], ["C", 0.6667, 0.1667, 0.2439], ["C", 0.8333, 0.5, 0.2439], ["C", 0.0, 0.8333, 0.2439], ["C", 0.0, 0.3333, 0.2439], ["H", 0.1667, 0.6667, 0.2683], ["H", 0.3333, 0.0, 0.2683], ["H", 0.1667, 0.1667, 0.2683], ["H", 0.3333, 0.5, 0.2683], ["H", 0.5, 0.8333, 0.2683], ["H", 0.5, 0.3333, 0.2683], ["H", 0.6667, 0.6667, 0.2683], ["H", 0.8333, 0.0, 0.2683], ["H", 0.6667, 0.1667, 0.2683], ["H", 0.8333, 0.5, 0.2683], ["H", 0.0, 0.8333, 0.2683], ["H", 0.0, 0.3333, 0.2683], ["Hf", 0.6858, 0.5976, 0.698], ["O", 0.5724, 0.3885, 0.7116], ["O", 0.5456, 0.3731, 0.8159], ["O", 0.116, 0.0219, 0.7564], ["Hf", 0.6363, 0.9955, 0.6946], ["O", 0.5605, 0.5388, 0.87], ["O", 0.6625, 0.3439, 0.8648], ["O", 0.8418, 0.1675, 0.9633], ["O", 0.4958, 0.806, 0.9074], ["O", 0.7997, 0.0113, 0.9106], ["Hf", 0.0115, 0.8335, 0.94], ["Be", 0.8512, 0.9817, 0.6711], ["O", 0.8468, 0.3386, 0.9143], ["O", 0.0066, 0.9179, 0.9], ["Hf", 0.7478, 0.2256, 0.876], ["O", 0.37, 0.2311, 0.8724], ["Be", 0.6308, 0.1355, 0.7459], ["O", 0.1986, 0.3466, 0.6633], ["Be", 0.6233, 0.2921, 0.6948], ["O", 0.4767, 0.9863, 0.9618], ["O", 0.4917, 0.9872, 0.6602], ["O", 0.1277, 0.7683, 0.7491], ["O", 0.7288, 0.813, 0.8567], ["Be", 0.3408, 0.8569, 0.677], ["O", 0.2324, 0.4658, 0.7838], ["Be", 0.4535, 0.4268, 0.9308], ["O", 0.4606, 0.0699, 0.7544], ["O", 0.3157, 0.3561, 0.7129], ["O", 0.2582, 0.1997, 0.8081], ["O", 0.3496, 0.1701, 0.9635], ["Hf", 0.9672, 0.4393, 0.7081], ["O", 0.141, 0.0929, 0.7015], ["Be", 0.1795, 0.9202, 0.7619], ["O", 0.9856, 0.1468, 0.8298], ["Hf", 0.4939, 0.1652, 0.9346], ["Hf", 0.9065, 0.6568, 0.7548], ["O", 0.0358, 0.9372, 0.8438], ["O", 0.1863, 0.558, 0.7185], ["O", 0.1151, 0.1796, 0.8796], ["Be", 0.6014, 0.4661, 0.7839], ["O", 0.7977, 0.6092, 0.8398], ["O", 0.7635, 0.7227, 0.7403], ["O", 0.8542, 0.5576, 0.7133], ["Be", 0.5338, 0.3674, 0.8808], ["O", 0.2428, 0.6093, 0.9015], ["O", 0.3346, 0.6893, 0.6622], ["Hf", 0.2129, 0.026, 0.8767], ["O", 0.5367, 0.3536, 0.9169], ["O", 0.2708, 0.4173, 0.8498], ["O", 0.5162, 0.6519, 0.7196], ["Be", 0.4365, 0.3514, 0.7308], ["O", 0.7331, 0.2181, 0.7726], ["Be", 0.2814, 0.3138, 0.8806], ["O", 0.3189, 0.6783, 0.9632], ["O", 0.145, 0.673, 0.8079], ["Hf", 0.3585, 0.8535, 0.8184], ["O", 0.847, 0.6789, 0.9621], ["Hf", 0.7976, 0.1212, 0.8038], ["Hf", 0.0309, 0.5186, 0.9014], ["Be", 0.8281, 0.3843, 0.7816], ["O", 0.6225, 0.9608, 0.7424], ["O", 0.9535, 0.7976, 0.793], ["O", 0.9998, 0.4868, 0.6642], ["O", 0.2326, 0.8699, 0.8532], ["Hf", 0.3137, 0.798, 0.9297], ["O", 0.3055, 0.1595, 0.6613], ["Be", 0.8223, 0.0135, 0.9475], ["O", 0.0839, 0.7113, 0.9177], ["O", 0.8706, 0.3476, 0.8167], ["O", 0.4567, 0.7576, 0.8426], ["O", 0.9902, 0.3405, 0.8672], ["Be", 0.6824, 0.4422, 0.8367], ["O", 0.393, 0.7876, 0.7725], ["Be", 0.2455, 0.2422, 0.6847], ["O", 0.9925, 0.9855, 0.658], ["Hf", 0.0574, 0.03, 0.7996], ["O", 0.9847, 0.2726, 0.7198], ["O", 0.6721, 0.8969, 0.8011], ["O", 0.487, 0.4952, 0.962], ["Hf", 0.3387, 0.5379, 0.6929], ["O", 0.6803, 0.8549, 0.6615], ["Be", 0.0922, 0.2795, 0.8538], ["O", 0.8239, 0.9738, 0.7068], ["Be", 0.6306, 0.8533, 0.8358], ["O", 0.7575, 0.4898, 0.7795], ["Be", 0.9781, 0.4371, 0.8411], ["O", 0.5493, 0.595, 0.7884], ["O", 0.9673, 0.4841, 0.7583], ["O", 0.5073, 0.5314, 0.6642], ["Be", 0.838, 0.3175, 0.9501], ["O", 0.6009, 0.09, 0.9054], ["Hf", 0.1872, 0.6094, 0.7649], ["O", 0.9807, 0.4665, 0.9619], ["O", 0.815, 0.6707, 0.6622], ["Be", 0.1525, 0.0079, 0.6737], ["Be", 0.4447, 0.913, 0.744], ["O", 0.4145, 0.8763, 0.7088], ["O", 0.1919, 0.8683, 0.6637], ["Be", 0.7015, 0.6571, 0.8554], ["Hf", 0.4306, 0.1617, 0.792], ["O", 0.821, 0.127, 0.6622], ["O", 0.9251, 0.083, 0.7746], ["O", 0.3095, 0.991, 0.9133], ["O", 0.7366, 0.0554, 0.8514], ["O", 0.9998, 0.5707, 0.8599], ["Hf", 0.9027, 0.0043, 0.8713], ["O", 0.6783, 0.3003, 0.9632], ["O", 0.1777, 0.8469, 0.9653], ["O", 0.6933, 0.8756, 0.9628], ["O", 0.984, 0.9948, 0.9624], ["O", 0.5116, 0.0629, 0.8188], ["Hf", 0.4194, 0.6156, 0.8809], ["Hf", 0.6133, 0.7686, 0.7602], ["Hf", 0.3586, 0.4193, 0.8067], ["O", 0.3466, 0.4318, 0.9073], ["O", 0.6683, 0.3346, 0.6624], ["O", 0.4532, 0.343, 0.7655], ["Hf", 0.0019, 0.104, 0.7294], ["Be", 0.6316, 0.9577, 0.9089], ["O", 0.2481, 0.9587, 0.7955], ["Hf", 0.0175, 0.7371, 0.8314], ["O", 0.6741, 0.1936, 0.7112]]}, "structure_after_r2scan": {"lattice_angstrom": [[9.228, 5.328, 0.0], [-9.228, 5.328, 0.0], [0.0, 0.0, 43.884]], "sites_fractional": [["Si", 0.9989, 0.4981, 0.6266], ["Si", 0.1694, 0.8384, 0.6255], ["Si", 0.9988, 0.9984, 0.6208], ["Si", 0.1703, 0.3352, 0.6254], ["Si", 0.3331, 0.6713, 0.6241], ["Si", 0.3315, 0.1688, 0.6241], ["Si", 0.5023, 0.507, 0.6258], ["Si", 0.6664, 0.8353, 0.6236], ["Si", 0.5003, 0.0016, 0.6228], ["Si", 0.6672, 0.3345, 0.6257], ["Si", 0.8317, 0.6679, 0.6249], ["Si", 0.8315, 0.162, 0.625], ["C", 0.1646, 0.668, 0.6115], ["C", 0.3342, 0.0032, 0.6097], ["C", 0.1663, 0.1689, 0.6092], ["C", 0.3344, 0.5037, 0.6109], ["C", 0.4999, 0.8344, 0.6094], ["C", 0.5001, 0.3372, 0.6117], ["C", 0.6667, 0.6688, 0.61], ["C", 0.8324, 0.9994, 0.6085], ["C", 0.668, 0.1685, 0.6105], ["C", 0.8342, 0.5011, 0.6113], ["C", 0.0013, 0.8315, 0.6099], ["C", 0.0004, 0.3322, 0.6119], ["Si", 0.1657, 0.6669, 0.5678], ["Si", 0.3332, 0.0005, 0.567], ["Si", 0.1667, 0.1676, 0.5668], ["Si", 0.3337, 0.5007, 0.5675], ["Si", 0.5001, 0.8331, 0.5668], ["Si", 0.5, 0.3343, 0.5679], ["Si", 0.6664, 0.6668, 0.5672], ["Si", 0.8328, 0.9999, 0.5664], ["Si", 0.6672, 0.1672, 0.5674], ["Si", 0.8337, 0.5002, 0.5679], ["Si", 0.0004, 0.832, 0.567], ["Si", 1.0, 0.3328, 0.568], ["C", 0.1667, 0.5, 0.5529], ["C", 0.3333, 0.8333, 0.5529], ["C", 0.1667, 1.0, 0.5529], ["C", 0.3333, 0.3333, 0.5529], ["C", 0.5, 0.6667, 0.5529], ["C", 0.5, 0.1667, 0.5529], ["C", 0.6667, 0.5, 0.5529], ["C", 0.8333, 0.8333, 0.5529], ["C", 0.6667, 1.0, 0.5529], ["C", 0.8333, 0.3333, 0.5529], ["C", 0.0, 0.6667, 0.5529], ["C", 0.0, 0.1667, 0.5529], ["Si", 0.1667, 0.5, 0.5097], ["Si", 0.3333, 0.8333, 0.5097], ["Si", 0.1667, 1.0, 0.5097], ["Si", 0.3333, 0.3333, 0.5097], ["Si", 0.5, 0.6667, 0.5097], ["Si", 0.5, 0.1667, 0.5097], ["Si", 0.6667, 0.5, 0.5097], ["Si", 0.8333, 0.8333, 0.5097], ["Si", 0.6667, 1.0, 0.5097], ["Si", 0.8333, 0.3333, 0.5097], ["Si", 0.0, 0.6667, 0.5097], ["Si", 0.0, 0.1667, 0.5097], ["C", 0.1667, 0.6667, 0.4953], ["C", 0.3333, 0.0, 0.4953], ["C", 0.1667, 0.1667, 0.4953], ["C", 0.3333, 0.5, 0.4953], ["C", 0.5, 0.8333, 0.4953], ["C", 0.5, 0.3333, 0.4953], ["C", 0.6667, 0.6667, 0.4953], ["C", 0.8333, 0.0, 0.4953], ["C", 0.6667, 0.1667, 0.4953], ["C", 0.8333, 0.5, 0.4953], ["C", 0.0, 0.8333, 0.4953], ["C", 0.0, 0.3333, 0.4953], ["Si", 0.1667, 0.6667, 0.4523], ["Si", 0.3333, 0.0, 0.4523], ["Si", 0.1667, 0.1667, 0.4523], ["Si", 0.3333, 0.5, 0.4523], ["Si", 0.5, 0.8333, 0.4523], ["Si", 0.5, 0.3333, 0.4523], ["Si", 0.6667, 0.6667, 0.4523], ["Si", 0.8333, 0.0, 0.4523], ["Si", 0.6667, 0.1667, 0.4523], ["Si", 0.8333, 0.5, 0.4523], ["Si", 0.0, 0.8333, 0.4523], ["Si", 0.0, 0.3333, 0.4523], ["C", 1.0, 0.5, 0.4381], ["C", 0.1667, 0.8333, 0.4381], ["C", 0.0, 0.0, 0.4381], ["C", 0.1667, 0.3333, 0.4381], ["C", 0.3333, 0.6667, 0.4381], ["C", 0.3333, 0.1667, 0.4381], ["C", 0.5, 0.5, 0.4381], ["C", 0.6667, 0.8333, 0.4381], ["C", 0.5, 1.0, 0.4381], ["C", 0.6667, 0.3333, 0.4381], ["C", 0.8333, 0.6667, 0.4381], ["C", 0.8333, 0.1667, 0.4381], ["Si", 1.0, 0.5, 0.395], ["Si", 0.1667, 0.8333, 0.395], ["Si", 0.0, 0.0, 0.395], ["Si", 0.1667, 0.3333, 0.395], ["Si", 0.3333, 0.6667, 0.395], ["Si", 0.3333, 0.1667, 0.395], ["Si", 0.5, 0.5, 0.395], ["Si", 0.6667, 0.8333, 0.395], ["Si", 0.5, 1.0, 0.395], ["Si", 0.6667, 0.3333, 0.395], ["Si", 0.8333, 0.6667, 0.395], ["Si", 0.8333, 0.1667, 0.395], ["C", 0.1667, 0.6667, 0.3806], ["C", 0.3333, 0.0, 0.3806], ["C", 0.1667, 0.1667, 0.3806], ["C", 0.3333, 0.5, 0.3806], ["C", 0.5, 0.8333, 0.3806], ["C", 0.5, 0.3333, 0.3806], ["C", 0.6667, 0.6667, 0.3806], ["C", 0.8333, 0.0, 0.3806], ["C", 0.6667, 0.1667, 0.3806], ["C", 0.8333, 0.5, 0.3806], ["C", 0.0, 0.8333, 0.3806], ["C", 0.0, 0.3333, 0.3806], ["H", 0.1667, 0.6667, 0.3562], ["H", 0.3333, 0.0, 0.3562], ["H", 0.1667, 0.1667, 0.3562], ["H", 0.3333, 0.5, 0.3562], ["H", 0.5, 0.8333, 0.3562], ["H", 0.5, 0.3333, 0.3562], ["H", 0.6667, 0.6667, 0.3562], ["H", 0.8333, 0.0, 0.3562], ["H", 0.6667, 0.1667, 0.3562], ["H", 0.8333, 0.5, 0.3562], ["H", 0.0, 0.8333, 0.3562], ["H", 0.0, 0.3333, 0.3562], ["Si", 0.9976, 0.4966, 0.9982], ["Si", 0.1687, 0.8343, 0.0021], ["Si", 0.995, 0.9976, 0.9999], ["Si", 0.1662, 0.3328, 0.0074], ["Si", 0.3301, 0.6673, 0.9995], ["Si", 0.3374, 0.1662, 0.9999], ["Si", 0.5005, 0.4979, 0.9977], ["Si", 0.6684, 0.8366, 0.9982], ["Si", 0.4957, 0.9935, 0.9993], ["Si", 0.6673, 0.3266, 0.9999], ["Si", 0.8312, 0.6641, 0.999], ["Si", 0.8316, 0.1611, 0.0006], ["C", 0.1628, 0.6632, 0.0142], ["C", 0.3343, 1.0, 0.0154], ["C", 0.1668, 0.1647, 0.0132], ["C", 0.3337, 0.5005, 0.0134], ["C", 0.4988, 0.83, 0.0137], ["C", 0.5024, 0.3332, 0.0138], ["C", 0.6654, 0.6663, 0.0126], ["C", 0.8337, 0.9991, 0.0153], ["C", 0.6647, 0.1602, 0.0145], ["C", 0.8321, 0.4974, 0.0133], ["C", 0.999, 0.8327, 0.0142], ["C", 0.9984, 0.3314, 0.0145], ["Si", 0.1654, 0.6658, 0.0572], ["Si", 0.3345, 0.0004, 0.0576], ["Si", 0.1665, 0.1656, 0.0579], ["Si", 0.3341, 0.5009, 0.0577], ["Si", 0.5, 0.8331, 0.0568], ["Si", 0.5015, 0.3336, 0.0568], ["Si", 0.6665, 0.6665, 0.0563], ["Si", 0.8328, 0.9993, 0.0576], ["Si", 0.6655, 0.1645, 0.0572], ["Si", 0.833, 0.4999, 0.0567], ["Si", 0.999, 0.8329, 0.0572], ["Si", 0.9992, 0.3332, 0.0581], ["C", 0.1667, 0.5, 0.0716], ["C", 0.3333, 0.8333, 0.0716], ["C", 0.1667, 1.0, 0.0716], ["C", 0.3333, 0.3333, 0.0716], ["C", 0.5, 0.6667, 0.0716], ["C", 0.5, 0.1667, 0.0716], ["C", 0.6667, 0.5, 0.0716], ["C", 0.8333, 0.8333, 0.0716], ["C", 0.6667, 1.0, 0.0716], ["C", 0.8333, 0.3333, 0.0716], ["C", 0.0, 0.6667, 0.0716], ["C", 0.0, 0.1667, 0.0716], ["Si", 0.1667, 0.5, 0.1147], ["Si", 0.3333, 0.8333, 0.1147], ["Si", 0.1667, 1.0, 0.1147], ["Si", 0.3333, 0.3333, 0.1147], ["Si", 0.5, 0.6667, 0.1147], ["Si", 0.5, 0.1667, 0.1147], ["Si", 0.6667, 0.5, 0.1147], ["Si", 0.8333, 0.8333, 0.1147], ["Si", 0.6667, 1.0, 0.1147], ["Si", 0.8333, 0.3333, 0.1147], ["Si", 0.0, 0.6667, 0.1147], ["Si", 0.0, 0.1667, 0.1147], ["C", 0.1667, 0.6667, 0.1291], ["C", 0.3333, 0.0, 0.1291], ["C", 0.1667, 0.1667, 0.1291], ["C", 0.3333, 0.5, 0.1291], ["C", 0.5, 0.8333, 0.1291], ["C", 0.5, 0.3333, 0.1291], ["C", 0.6667, 0.6667, 0.1291], ["C", 0.8333, 0.0, 0.1291], ["C", 0.6667, 0.1667, 0.1291], ["C", 0.8333, 0.5, 0.1291], ["C", 0.0, 0.8333, 0.1291], ["C", 0.0, 0.3333, 0.1291], ["Si", 0.1667, 0.6667, 0.1721], ["Si", 0.3333, 0.0, 0.1721], ["Si", 0.1667, 0.1667, 0.1721], ["Si", 0.3333, 0.5, 0.1721], ["Si", 0.5, 0.8333, 0.1721], ["Si", 0.5, 0.3333, 0.1721], ["Si", 0.6667, 0.6667, 0.1721], ["Si", 0.8333, 0.0, 0.1721], ["Si", 0.6667, 0.1667, 0.1721], ["Si", 0.8333, 0.5, 0.1721], ["Si", 0.0, 0.8333, 0.1721], ["Si", 0.0, 0.3333, 0.1721], ["C", 1.0, 0.5, 0.1863], ["C", 0.1667, 0.8333, 0.1863], ["C", 0.0, 0.0, 0.1863], ["C", 0.1667, 0.3333, 0.1863], ["C", 0.3333, 0.6667, 0.1863], ["C", 0.3333, 0.1667, 0.1863], ["C", 0.5, 0.5, 0.1863], ["C", 0.6667, 0.8333, 0.1863], ["C", 0.5, 1.0, 0.1863], ["C", 0.6667, 0.3333, 0.1863], ["C", 0.8333, 0.6667, 0.1863], ["C", 0.8333, 0.1667, 0.1863], ["Si", 1.0, 0.5, 0.2295], ["Si", 0.1667, 0.8333, 0.2295], ["Si", 0.0, 0.0, 0.2295], ["Si", 0.1667, 0.3333, 0.2295], ["Si", 0.3333, 0.6667, 0.2295], ["Si", 0.3333, 0.1667, 0.2295], ["Si", 0.5, 0.5, 0.2295], ["Si", 0.6667, 0.8333, 0.2295], ["Si", 0.5, 1.0, 0.2295], ["Si", 0.6667, 0.3333, 0.2295], ["Si", 0.8333, 0.6667, 0.2295], ["Si", 0.8333, 0.1667, 0.2295], ["C", 0.1667, 0.6667, 0.2439], ["C", 0.3333, 0.0, 0.2439], ["C", 0.1667, 0.1667, 0.2439], ["C", 0.3333, 0.5, 0.2439], ["C", 0.5, 0.8333, 0.2439], ["C", 0.5, 0.3333, 0.2439], ["C", 0.6667, 0.6667, 0.2439], ["C", 0.8333, 0.0, 0.2439], ["C", 0.6667, 0.1667, 0.2439], ["C", 0.8333, 0.5, 0.2439], ["C", 0.0, 0.8333, 0.2439], ["C", 0.0, 0.3333, 0.2439], ["H", 0.1667, 0.6667, 0.2683], ["H", 0.3333, 0.0, 0.2683], ["H", 0.1667, 0.1667, 0.2683], ["H", 0.3333, 0.5, 0.2683], ["H", 0.5, 0.8333, 0.2683], ["H", 0.5, 0.3333, 0.2683], ["H", 0.6667, 0.6667, 0.2683], ["H", 0.8333, 0.0, 0.2683], ["H", 0.6667, 0.1667, 0.2683], ["H", 0.8333, 0.5, 0.2683], ["H", 0.0, 0.8333, 0.2683], ["H", 0.0, 0.3333, 0.2683], ["Hf", 0.6857, 0.5969, 0.6972], ["O", 0.5723, 0.388, 0.7109], ["O", 0.544, 0.3674, 0.8154], ["O", 0.1116, 0.0142, 0.7563], ["Hf", 0.6355, 0.9928, 0.6939], ["O", 0.5567, 0.533, 0.8693], ["O", 0.6586, 0.3368, 0.8645], ["O", 0.8408, 0.1659, 0.963], ["O", 0.493, 0.8013, 0.9074], ["O", 0.7968, 0.0085, 0.9106], ["Hf", 0.0095, 0.8303, 0.9401], ["Be", 0.8509, 0.9823, 0.6708], ["O", 0.842, 0.3331, 0.9144], ["O", 0.0037, 0.9121, 0.8999], ["Hf", 0.7439, 0.2184, 0.8761], ["O", 0.3671, 0.2271, 0.8716], ["Be", 0.6313, 0.1319, 0.7453], ["O", 0.1986, 0.3455, 0.663], ["Be", 0.6252, 0.2924, 0.6946], ["O", 0.476, 0.9841, 0.9618], ["O", 0.4908, 0.9855, 0.6601], ["O", 0.1249, 0.7627, 0.7489], ["O", 0.7287, 0.8076, 0.8563], ["Be", 0.3395, 0.8562, 0.677], ["O", 0.2341, 0.4623, 0.7833], ["Be", 0.4513, 0.4216, 0.9307], ["O", 0.4607, 0.0665, 0.7534], ["O", 0.3155, 0.3542, 0.7124], ["O", 0.2557, 0.1959, 0.8066], ["O", 0.3473, 0.1675, 0.9633], ["Hf", 0.9665, 0.4372, 0.7075], ["O", 0.1406, 0.0912, 0.7016], ["Be", 0.1751, 0.9132, 0.762], ["O", 0.9819, 0.1413, 0.8299], ["Hf", 0.4917, 0.1612, 0.9349], ["Hf", 0.9033, 0.6516, 0.7545], ["O", 0.0349, 0.9325, 0.8437], ["O", 0.1847, 0.5559, 0.7182], ["O", 0.1126, 0.1744, 0.8796], ["Be", 0.598, 0.4604, 0.7836], ["O", 0.7948, 0.6022, 0.8394], ["O", 0.7637, 0.7216, 0.74], ["O", 0.8538, 0.5555, 0.7128], ["Be", 0.5306, 0.3614, 0.8803], ["O", 0.2393, 0.6043, 0.901], ["O", 0.333, 0.6858, 0.6618], ["Hf", 0.2108, 0.0217, 0.8765], ["O", 0.5336, 0.3483, 0.9164], ["O", 0.2647, 0.4107, 0.8498], ["O", 0.5148, 0.6497, 0.7194], ["Be", 0.4366, 0.3493, 0.7301], ["O", 0.733, 0.215, 0.772], ["Be", 0.2784, 0.3091, 0.8803], ["O", 0.3162, 0.6735, 0.9628], ["O", 0.1446, 0.6694, 0.8078], ["Hf", 0.3578, 0.849, 0.818], ["O", 0.8451, 0.6751, 0.9618], ["Hf", 0.7928, 0.1153, 0.8034], ["Hf", 0.0273, 0.5132, 0.9017], ["Be", 0.8261, 0.3804, 0.7815], ["O", 0.6222, 0.9583, 0.742], ["O", 0.9543, 0.792, 0.793], ["O", 0.9996, 0.4849, 0.6638], ["O", 0.2332, 0.8678, 0.8529], ["Hf", 0.3094, 0.7927, 0.9296], ["O", 0.3034, 0.1575, 0.661], ["Be", 0.821, 0.0116, 0.9475], ["O", 0.0801, 0.7066, 0.9174], ["O", 0.8658, 0.3438, 0.8169], ["O", 0.4551, 0.7518, 0.8426], ["O", 0.9848, 0.3327, 0.8675], ["Be", 0.6816, 0.4349, 0.8361], ["O", 0.3912, 0.7834, 0.7718], ["Be", 0.2441, 0.2408, 0.6843], ["O", 0.9918, 0.9852, 0.6579], ["Hf", 0.0547, 0.025, 0.7995], ["O", 0.9862, 0.2713, 0.7191], ["O", 0.6689, 0.892, 0.8012], ["O", 0.4874, 0.4925, 0.9617], ["Hf", 0.3375, 0.5363, 0.6924], ["O", 0.6799, 0.8537, 0.6613], ["Be", 0.0877, 0.2732, 0.854], ["O", 0.8252, 0.9741, 0.7064], ["Be", 0.6299, 0.8512, 0.8362], ["O", 0.7542, 0.4843, 0.7789], ["Be", 0.9723, 0.4296, 0.8417], ["O", 0.5481, 0.5893, 0.7879], ["O", 0.9654, 0.4801, 0.7583], ["O", 0.5071, 0.5312, 0.6638], ["Be", 0.836, 0.3149, 0.95], ["O", 0.5958, 0.0833, 0.9054], ["Hf", 0.1849, 0.6043, 0.7645], ["O", 0.979, 0.4637, 0.9617], ["O", 0.8152, 0.6699, 0.6618], ["Be", 0.1529, 0.0071, 0.6736], ["Be", 0.4444, 0.9095, 0.7436], ["O", 0.4128, 0.8716, 0.7086], ["O", 0.1914, 0.8669, 0.6635], ["Be", 0.6983, 0.6507, 0.8547], ["Hf", 0.4302, 0.1571, 0.7909], ["O", 0.8196, 0.1256, 0.6618], ["O", 0.9229, 0.0796, 0.7745], ["O", 0.3073, 0.9871, 0.9131], ["O", 0.7322, 0.0483, 0.8515], ["O", 0.9984, 0.5654, 0.86], ["Hf", 0.9, 0.9987, 0.8715], ["O", 0.6765, 0.2989, 0.963], ["O", 0.1764, 0.8445, 0.9649], ["O", 0.6915, 0.8728, 0.9624], ["O", 0.9834, 0.9932, 0.9622], ["O", 0.5132, 0.0575, 0.8175], ["Hf", 0.4171, 0.6119, 0.8811], ["Hf", 0.6112, 0.7637, 0.7598], ["Hf", 0.3575, 0.415, 0.8069], ["O", 0.3437, 0.4262, 0.9072], ["O", 0.6691, 0.3347, 0.6622], ["O", 0.453, 0.3378, 0.7647], ["Hf", 0.0018, 0.1022, 0.7293], ["Be", 0.6281, 0.9531, 0.9097], ["O", 0.2494, 0.9546, 0.7948], ["Hf", 0.0162, 0.7321, 0.8315], ["O", 0.674, 0.1921, 0.7108]]}, "definitions": "The barrier for holes is the channel's valence edge less the insulator's, and that for electrons is the insulator's conduction edge less the channel's. By our own rule, the glass's valence edge passes over one filled level for every 20 anions, which in oxides usually puts it 0.2 to 0.7 eV under the highest, and with nitrogen can put it further. Its conduction edge passes over up to as many empty levels that are spread over fewer than ten atoms.", "run_times": ["r²SCAN and HSE06 on the channel's crystal (8 atoms): 8 s on 16 vCPUs (Intel Xeon).", "melt, quench and vibrations of the glass with PET-MAD, 6 runs (115 atoms): 3,082 to 3,896 s each on 4 vCPUs (AMD EPYC).", "r²SCAN relaxation of the glass in the DFT code, 6 runs (115 atoms): 161 to 520 s each on 16 vCPUs (AMD EPYC, Intel Xeon).", "levels of the glass in the DFT code, once with HSE06 and twice with dielectric-dependent PBE0, 6 runs (115 atoms): 367 to 739 s each on 16 vCPUs (AMD EPYC, Intel Xeon).", "melt and quench of the insulator on the channel with PET-MAD, 10 runs (290 atoms): 1,060 to 2,230 s each on 16 vCPUs (AMD EPYC, Intel Xeon).", "r²SCAN relaxation of the stack in the DFT code, 10 runs (386 atoms): 201 to 643 s each on 16 vCPUs (AMD EPYC, Intel Xeon)."]}